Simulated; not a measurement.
{"step": "MoH2Cp2* → MoH2(Cp)* + (Cp)*", "covered_by": "O*, 12 in the cell, or 6.8 a nm²", "abbreviations": {"Cp": "cyclopentadienyl, C5H5"}, "face": "Mo(110)", "about": "Part of a network of reactions for the thermal atomic layer deposition of Mo on itself. The slab was cut from the crystal at rev-vdW-DF2's lattice (a = 3.149 Å), and is 6.7 Å thick, with its lowest 50% of atoms held. In rev-vdW-DF2's tests of this slab with Cl, CO and an adatom, a finer k-mesh than the energies' moved an energy of adsorption by up to 0.03 eV (1.5%), a wider cell (where the site was the same) by 0.02 eV (0.8%), and more held layers by 0.02 eV (0.9%), where the percentages are of those energies' mean size. ", "method": "Plane-wave PAW DFT in our DFT code. rev-vdW-DF2 made the structures and vibrations, from starts that learned potentials proposed, and r²SCAN+rVV10, optB88-vdW and RPBE are single points on those structures. optB88-vdW is close kin to rev-vdW-DF2, so their agreement shows little. RPBE has no dispersion, so it binds large fragments too weakly, to the slab and to each other. A star marks what is adsorbed. Energies are electronic, with no zero-point energy unless they say so. PET-MAD ran with D3 dispersion. The slab is Mo100, with its lowest 50 atoms held, in a cell of 1.75 nm² by 25 Å, with a dipole correction. Its k-mesh is 2×2 shifted for structures and 3×3 for energies, which are extrapolated from a Gaussian smearing of 0.2 eV. Each energy had a search for lower electronic states. rev-vdW-DF2's also tested for a magnet, and the other methods have spin only where it found one. In a bond or a structure the slab's atoms are marked (s) and the layer's (l), and z is from the slab's highest atom under the layer alone. Atoms count as bonded within 1.22 times the sum of their covalent radii plus 0.1 Å, and hollows of different stacking aren't told apart. Wavenumbers are with the slab held still, so by the reduced mass the stretch of a bond to one of its atoms is too low, by up to about half where that atom is much the lighter. The layer is held still too, so the stretch of a heavy atom's bond to one of its light atoms can be several times too low. The layer's copies are spectators, and whatever the equation names is added to them. Every structure has that same count, which stay whole on the slab but are arranged anew, and its energy is taken against the layer alone, as its own search arranged it, which needn't be the lowest way. What is added can squeeze the spectators into the rest of a small cell, which can cost more than on a wide face at this coverage. Only a metal atom that is added, bare or in a complex, may bond to spectators, and not if one of its ligands is their like. Any other bond to one counts as another species, and so as another step. Whether such a layer would form, or last at a process's temperature, isn't tested here. Each reactant and product is at its lowest found, in a cell of its own with the whole layer. But MoH2Cp2* was sought by landing the free molecule, so a lower form may lie behind a barrier. A path may pass through such a form, and the values still count from the given one.", "the_layer_alone_in_rev-vdW-DF2": {"copies_by_their_bonds": {"O to 3 Mo": 12}}, "search": "The learned potential PET-MAD began 32 scans, tried tops in 64 further arrangements of the spectators, and refined the lowest. A further search put DFT's top on the clean face among the spectators. Another search began from a low pose of MoH2Cp2* that DFT had relaxed. DFT tried only the lowest few paths, and a lower one may exist. Moves between sites, of the spectators too, are taken to be faster than the step.", "known_errors": ["Against 15 barriers of small molecules on Ru, Rh, Ir and NiAl, derived from measurements (three are those of functionals that match molecular beams, one of them RPBE), the mean absolute error was 0.41 eV (46% of the mean size) in rev-vdW-DF2, 0.50 (55%) in r²SCAN+rVV10, 0.35 (39%) in optB88-vdW and 0.16 (18%) in RPBE. On average rev-vdW-DF2 put the 7 from the gas 0.56 eV (77%) too low, the 5 splittings on the surface 0.29 eV (31%) too low and the 3 recombinations 0.28 eV (22%) too high. In rev-vdW-DF2, 29 differences between them of over 0.2 eV (0.87 on average) were 58% off, and 86% had the right sign. So rev-vdW-DF2 missed our pass mark (0.2 eV and 25%, with differences under 50% off and 85% right in sign). RPBE met it. Trends between faces are barely tested. No measured case had a halogen, a precursor or a large ligand, or was on Mo or a silicide.", "In all 26 whole reactions that were checked against tabulated enthalpies (of metal halides, carbonyls and RuO₄), all four methods put the way from the gaseous precursor to the film too far uphill, by a mean 1.6 to 1.9 eV a molecule (47% to 57% of the mean size). Their spread doesn't show this error, and how it's shared among the steps is unknown.", "That check is of clean faces. Among spectators only two values were checked, water's binding among O on Ru and CO's barrier to burning among O on Rh (with 0.44 of a layer, against the measured 0.5), and the mean absolute error was 0.18 eV (20% of the mean size) in rev-vdW-DF2, 0.33 (37%) in r²SCAN+rVV10, 0.18 (21%) in optB88-vdW and 0.27 (30%) in RPBE. These are too few for a pass.", "A lower arrangement may exist. A fragment that is no step's reactant has seldom had such a start.", "Of 161 random states and tops on covered faces, a search twice as long from another seed found one lower by over 0.1 eV for 29 (18%), by 1.12 eV at most, and only a higher one for 25. It found one for 1 of the 2 that had none.", "In 14 random cases with no spin in the narrower cells, VASP's r²SCAN+rVV10 gave the saddles' heights over their two ends within 0.008 eV of this program's on average (1.0% of their mean size), and 0.04 eV at worst."], "outcome": "The top is a saddle that was converged on DFT's forces, with a negative curvature along its mode. DFT relaxations from its two sides gave the structures before and after it. Those could stop at 0.05 eV/Å, so either may be a shelf and no true minimum.", "top_above_the_reactants_eV": {"covered": {"rev-vdW-DF2": 0.3, "r²SCAN+rVV10": 0.34, "optB88-vdW": 0.26, "RPBE": 0.21, "range": "0.13 eV, 47% of their mean size (0.08 eV without RPBE)"}, "clean": {"rev-vdW-DF2": 0.31, "r²SCAN+rVV10": 0.3, "optB88-vdW": 0.27, "RPBE": 0.18}}, "top_above_the_free_molecule_eV": {"covered": {"rev-vdW-DF2": -3.65, "r²SCAN+rVV10": -4.05, "optB88-vdW": -3.48, "RPBE": -1.26, "range": "2.79 eV, 90% of their mean size (0.57 eV without RPBE)", "signs": "agree"}, "clean": {"rev-vdW-DF2": -4.31, "r²SCAN+rVV10": -4.72, "optB88-vdW": -4.15, "RPBE": -2.17}}, "rise_of_the_top_from_the_clean_face_eV": {"rev-vdW-DF2": 0.66, "r²SCAN+rVV10": 0.68, "optB88-vdW": 0.67, "RPBE": 0.91, "range": "0.25 eV, 34% of their mean size (0.02 eV without RPBE)", "signs": "agree"}, "entrance": "PET-MAD pressed the molecule through the layer onto the slab and lifted it off in several ways, and DFT relaxed only the highest point of the lowest one or two, with the height of its centre held and springs that keep its bonds from stretching far, which can raise it. A point whose layer then moved by over 0.8 Å is passed over, so the easiest way in may be lower. It lay 3.0 Å from the slab, and at -0.66 eV against the free molecule in rev-vdW-DF2. So no clear barrier over the gas was seen, but the potential may hide one further in.", "rates": {"about": "By transition-state theory, at kT/h over the highest in free energy of the top and the two sides, with no tunnelling, diffusion or count of equivalent paths. Where two fragments meet, a constant is per site, and is to be multiplied by both coverages. The adsorbate's atoms vibrate harmonically on a rigid slab, with imaginary modes and those under 50 cm⁻¹ raised to that, which understates the entropy of what is loosely bound. They leave out the layer's own vibrations and the entropy of its arrangements. The products apart have no energy here, so no rise to them is counted.", "°C": [200, 300, 400], "forward": {"rev-vdW-DF2_zero_point_change_to_the_top_eV": 0.0, "rev-vdW-DF2_prefactor_over_the_top_at_300_°C_per_s": "1.2e+13", "log10_rate_constant_per_s": {"rev-vdW-DF2": [9.9, 10.5, 10.9], "r²SCAN+rVV10": [9.5, 10.2, 10.6], "optB88-vdW": [10.3, 10.9, 11.2], "RPBE": [10.8, 11.3, 11.6], "range": [1.3, 1.1, 1.0], "range_without_RPBE": [0.8, 0.7, 0.6]}}, "from_the_gas": {"about": "Of an ideal gas that is trapped at every collision, and then either leaves or takes this step, on 15 sites a nm². It assumes a free way to where the path begins, which may be a ready hole in the layer, so the real chance may be orders of magnitude lower.", "collisions_per_site_and_s_at_10_Pa": [5300.0, 4900.0, 4500.0], "log10_chance_per_collision_if_the_way_in_is_free": {"rev-vdW-DF2": [0.0, 0.0, 0.0], "r²SCAN+rVV10": [0.0, 0.0, 0.0], "optB88-vdW": [0.0, 0.0, 0.0], "RPBE": [0.0, 0.0, 0.0], "range": [0.0, 0.0, 0.0], "range_without_RPBE": [0.0, 0.0, 0.0]}}}, "in_rev-vdW-DF2": {"apart": {"MoH2Cp2*": "Mo to 4 Mo; C to 2 Mo (×3); C to 1 Mo (×2); H to 1 Mo (×2)"}, "along_the_path": {"before": {"eV_against_the_top_on_the_structures_mesh": -0.29, "parting_Mo1–C6_Å": 2.42, "bonded": "Mo to 4 Mo; C to 2 Mo (×4); C to 1 Mo; H to 1 Mo (×2)"}, "top": {"eV_against_the_top_on_the_structures_mesh": 0.0, "parting_Mo1–C6_Å": 3.08, "bonded": "Mo to 4 Mo; C to 2 Mo (×4); C to 1 Mo; H to 1 Mo (×2)"}, "after": {"eV_against_the_top_on_the_structures_mesh": -0.3, "parting_Mo1–C6_Å": 3.81, "bonded": "Mo to 4 Mo; C to 2 Mo (×4); C to 1 Mo; H to 2 Mo; H to 1 Mo"}}, "at_the_top": {"bonds_to_the_slab_Å": {"Mo1–Mo(s)": [2.63, 2.66, 2.76, 3.13], "C2–Mo(s)": [2.35, 2.44], "C4–Mo(s)": [2.3, 2.5], "C6–Mo(s)": [2.21], "C8–Mo(s)": [2.31, 2.67], "C10–Mo(s)": [2.31, 2.57], "H22–Mo(s)": [1.9], "H23–Mo(s)": [1.9]}, "own_bonds_Å": {"C2–C4": 1.51, "C4–C6": 1.47, "C6–C8": 1.47, "C2–C10": 1.48, "C8–C10": 1.5, "Mo1–C12": 2.35, "Mo1–C14": 2.36, "C12–C14": 1.43, "Mo1–C16": 2.36, "C14–C16": 1.42, "Mo1–C18": 2.35, "C16–C18": 1.43, "Mo1–C20": 2.33, "C12–C20": 1.43, "C18–C20": 1.43, "Mo1–H22": 1.85, "Mo1–H23": 1.85}, "bader_charge_e": -1.27, "bader_charges_e": {"Mo1": 0.73, "C2": -0.26, "C4": -0.26, "C6": -0.21, "C8": -0.25, "C10": -0.25, "C12": -0.12, "C14": -0.12, "C16": -0.12, "C18": -0.12, "C20": -0.16}, "work_function_eV": {"the_layer_alone": 5.25, "with_it": 4.52}, "wavenumbers_cm-1": "103i 50 59 68 88 116 149 161 213 276 285 323 326 330 368 395 446 541 564 572 576 704 707 757 780 788 789 801 814 814 819 871 878 881 893 912 922 939 984 995 1008 1018 1039 1048 1099 1160 1178 1187 1198 1203 1236 1259 1288 1319 1331 1338 1350 1399 1407 3029 3034 3039 3043 3049 3060 3131 3139 3145 3151", "to_the_nearest_spectators_Å": ["H9–O(l) 2.72", "C2–O(l) 2.82", "H19–O(l) 2.82"], "structure_Å": "Mo1 0.00 0.00 1.86; C2 4.71 -2.60 1.87; H3 5.62 -2.57 2.48; C4 3.79 -1.40 1.95; H5 4.15 -0.50 2.46; C6 2.42 -1.87 2.20; H7 1.85 -1.49 3.05; C8 2.42 -3.31 1.89; H9 1.65 -3.95 2.33; C10 3.84 -3.80 1.86; H11 4.10 -4.69 2.44; C12 -0.43 1.80 3.31; H13 -0.04 2.80 3.12; C14 0.18 0.77 4.08; H15 1.15 0.84 4.57; C16 -0.69 -0.35 4.09; H17 -0.50 -1.30 4.59; C18 -1.84 -0.03 3.32; H19 -2.70 -0.68 3.14; C20 -1.68 1.30 2.83; H21 -2.45 1.89 2.31; H22 1.70 0.69 1.60; H23 -0.28 -1.81 1.63; Mo(s) -1.50 1.16 -0.15; Mo(s) -0.67 -1.49 -0.20; Mo(s) 1.23 1.21 -0.17; Mo(s) 2.16 -1.39 0.06; Mo(s) 5.54 -3.85 -0.06; Mo(s) 4.81 -1.35 -0.11; Mo(s) 2.94 -3.97 -0.26; O(l) -0.11 -5.61 1.08; O(l) 6.27 -0.40 1.05; O(l) -4.60 -0.51 1.05"}}, "doubts": ["Some of these results are doubtful; see the notes after them."], "notes_on_the_results": {"doubts": ["MoH2Cp2* has a ring that lies on the surface, and holds its Mo by only one carbon, so it's well on the way to splitting.", "MoH2Cp2* on the clean face has a ring that lies on the slab, and holds its Mo by only one carbon, so it's well on the way to splitting.", "In rev-vdW-DF2 2 of 5 starts of MoH2Cp2* on the clean face didn't stay as they were. The lowest of those became MoH2(cyclo[CCHCHCHCH])(Cp)* + H*, 0.69 eV below the given state, which may be short-lived.", "On PET-MAD 19 of 64 starts of MoH2Cp2* on the clean face broke up, so it may split as it lands. Its state is only the lowest that stayed whole."]}, "run_times": ["a search for a fragment's layers with the learned potential PET-MAD (137 atoms): 3,365 s on 16 vCPUs (AMD EPYC).", "anneals by molecular dynamics, and relaxations with a learned potential, and not DFT (112 atoms): 127 s on one shared H100.", "relaxations with a learned potential, and not DFT (112 atoms): 1 s on one shared H100.", "rev-vdW-DF2 relaxation of a slab in our DFT code, 4 runs (112 atoms): 146 to 372 s each on 16 vCPUs (AMD EPYC, Intel Xeon).", "rev-vdW-DF2 single point on a slab in our DFT code, with a search for lower electronic states, 4 runs (112 to 135 atoms): 223 to 1,160 s each on 16 vCPUs (AMD EPYC, Intel Xeon).", "a search for a fragment's poses with the learned potential PET-MAD (123 atoms): 732 s on 16 vCPUs (AMD EPYC).", "a search for a step's saddles with the learned potential PET-MAD, 4 runs (123 to 135 atoms): 1,888 to 3,304 s each on 16 vCPUs (AMD EPYC, Intel Xeon).", "a search for a fragment's poses among spectators with the learned potential PET-MAD (135 atoms): 1,741 s on 16 vCPUs (Intel Xeon).", "rev-vdW-DF2 search for a saddle and its ends in our DFT code, with the learned potential PET-MAD choosing the steps, 2 runs (135 atoms): 1,233 to 2,801 s each on 16 vCPUs (AMD EPYC, Intel Xeon).", "r²SCAN+rVV10 single point on a slab in our DFT code, with a search for lower electronic states, 2 runs (112 to 135 atoms): 428 to 574 s each on 16 vCPUs (AMD EPYC, Intel Xeon).", "optB88-vdW single point on a slab in our DFT code, with a search for lower electronic states, 2 runs (112 to 135 atoms): 105 to 216 s each on 16 vCPUs (AMD EPYC, Intel Xeon).", "RPBE single point on a slab in our DFT code, with a search for lower electronic states, 2 runs (112 to 135 atoms): 120 to 157 s each on 16 vCPUs (Intel Xeon).", "rev-vdW-DF2 force constants of an adsorbate by finite differences in our DFT code, 4 runs (135 atoms): 1,586 to 5,506 s each on 16 vCPUs (AMD EPYC, Intel Xeon)."]}